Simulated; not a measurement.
{"formula": "Ni2RhGa", "space_group": "I-4m2", "property": "orbital make-up of the electronic states", "method": {"name": "r²SCAN, with Löwdin's projections of the states", "program": "our DFT code", "known_error": "In our tests on 61 crystals, our DFT code and VASP agreed within 0.05 eV on a centre and 1 point on a share nine times in ten, but another choice of orbitals often changes a share by 10 to 60% of itself, and typically moves a centre by 0.1 eV, or by 0.3 for an early metal's d and 0.7 for a metal's p."}, "notes": ["Our DFT code projects the states on free atoms' orbitals, made orthogonal by Löwdin's method, and our own script averages over energy, so counts and shares are approximate.", "A shell's centre is the mean energy of the middle 80% of its filled states, over all its element's atoms, and its marks are the means around their 10% and 90% points. Its count includes its share of the bonds, so a formally empty shell has one too.", "Energies are from the Fermi level, and states are counted down to −12 eV, or −17 for Ga 4s and Ga 4p. A shell may have gaps between its marks, so its centre is a mean and needn't be a level. Weight in a distant band can pull a mark far out, and the centre too.", "Densities of states are of both spins, and are converged to about 5%, except beside narrow peaks and in dips. Those at the Fermi level are averaged over about 0.1 eV, so beside a steep edge they take in its tail.", "The rest of the states lies in shells that aren't named, such as most elements' outer s, or in no orbital, as between the atoms. Most metals' empty p shells aren't projected on, so their neighbours' counts and shares take in part of that weight.", "The remaining notes are on the crystal's structure and ground state.", "r²SCAN can give a metal moments that are too large, or that the real one lacks, and can choose the wrong order."], "structure": {"cell": {"a": 3.78, "c": 6.804}, "sites": [["Ni", "2a", 0, 0, 0], ["Ni", "2c", 0, 0.5, 0.25], ["Rh", "2b", 0, 0, 0.5], ["Ga", "2d", 0, 0.5, 0.75]], "relaxed_in": "r²SCAN", "starting_structure": "a calculated one from the Open Quantum Materials Database"}, "values": {"filled_shells": {"Ni 3d": {"electrons_per_atom": 8.8, "centre_eV": -2.13, "lower_mark_eV": -4.1, "upper_mark_eV": -0.8}, "Rh 4d": {"electrons_per_atom": 8.4, "centre_eV": -2.93, "lower_mark_eV": -5.1, "upper_mark_eV": -0.8}, "Ga 4s": {"electrons_per_atom": 1.2, "centre_eV": -7.6, "lower_mark_eV": -9.4, "upper_mark_eV": -2.7}, "Ga 4p": {"electrons_per_atom": 2.4, "centre_eV": -4.18, "lower_mark_eV": -6.7, "upper_mark_eV": -1.3}}, "states_at_the_fermi_level_per_eV_per_atom": 0.62, "mean_states_per_eV_per_atom_in_ranges_from_the_fermi_level": {"−1.5 to 0 eV": 1.42, "−0.3 to 0 eV": 0.5, "0 to 0.3 eV": 0.99, "0 to 1.5 eV": 0.5}, "shares_at_the_fermi_level_percent": {"Ni 3d": 62, "Rh 4d": 24, "Ga 4p": 7, "Ga 4s": 2, "the rest": 5}, "states_at_the_fermi_level_per_eV_per_atom_of_its_element": {"Ni 3d": 0.77, "Rh 4d": 0.59, "Ga 4s": 0.039, "Ga 4p": 0.18}}, "ground_state": {"method": "r²SCAN", "program": "our DFT code", "energy_above_hull_meV_per_atom": 59, "magnetic_order": "ferromagnetic"}, "notes_on_the_results": {"notes": ["Within 1.5 eV of the Fermi level the density of states, per eV and atom and averaged over about 0.1 eV, is highest (2.44) at the lower end of that range. Within 1.5 eV of the Fermi level it is lowest (0.30) at +0.85 eV.", "The remaining notes are on the crystal's structure and ground state.", "The crystal's relaxation began in space group F-43m with 4 atoms in the primitive cell, and didn't keep that symmetry."]}, "run_times": {"this_property": ["Our DFT code, r²SCAN single point with density of states (16 atoms, 7×7×7 k-mesh, 13×13×13 k-mesh for the density of states, spin-polarised): 2.3 min on 16 vCPUs (AMD EPYC)."]}}